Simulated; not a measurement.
{"film": "amorphous In–Ga–Zn oxide (In:Ga:Zn = 4:2:3)", "defect": "an oxygen vacancy", "method": "Plane-wave PAW DFT in VASP 6.6.1, with the potentials In_d, Ga_d_GW, Zn, O and H, at 450 eV, in a periodic amorphous cell of about 72 metal atoms, made self-consistent at the one k-point (¼, ¼, ¼). Each run begins with a rough one in PBEsol, which in a charged cell gives a BRMIX warning, as it starts from neutral atoms. Every run is a single point at a structure that r²SCAN relaxed in our DFT code, in a cell that a learned potential had quenched. A defect's structure is a minimum from a search about one site. It needn't be the lowest there, nor its charge the stable one. The cell has one defect for about 100 O, and a uniform background cancels any charge. Its O are matched to the perfect film's by the least movement, which also names any vacant site, and a distance from the defect is from the nearest of that site and its H. r²SCAN and LAK are meta-GGAs, and HSE06 is a screened hybrid. A shift is a core electron's binding energy, as XPS sees it, less its element's mean in the perfect cell. An initial-state shift has no hole, and is that of the depth of r²SCAN's 1s level, for the metals too. A shift with the hole comes from the cost in total energy of taking an electron from one atom's O 1s, In 3d, Ga 2p or Zn 2p shell and out of the cell, while the valence electrons relax, without spin, and the atoms and the other core electrons are held. That cost less the 1s level's depth is set against its mean over eight O, or two atoms of that metal, drawn at random from the perfect cell, and the difference is added to the initial-state shift. A defect's cell is aligned with the perfect one on the levels of the half of the atoms that lie furthest from the defect. The atoms described are any hydroxyl's O, the nearest metal to any H on metal and, where electrons are trapped, the nearby metal or pair of metals whose spheres gain most s electrons in r²SCAN. Beside an H, those must also match the metals that hold the electrons in our DFT code. If that leaves no O or no metal, the most changed one is added, which is that within 4 Å whose 1s level the defect moves most, up or down. In, Ga and Zn count as bonded to O within 2.65, 2.35 and 2.5 Å, and to H within 2.45, 2.2 and 2.25, and H to O within 1.3.", "film's_making": "The film is modelled by 6 cubic, periodic and stoichiometric cells of 168 atoms, with no surface and no hydrogen of their own. A learned potential cooled each from a melt, at 10 K/ps from 1,900 to 700 K, at no pressure. 2 more of this film's cells were dropped for beginning to crystallise. r²SCAN relaxed the cells to zero pressure, though a cube keeps a shear stress of about 1 GPa, and aged them: it put a vacancy (neutral, and +2) or a proton at each O, or a hydride beside each metal atom, relaxed, undid that and relaxed again, and kept any form that was over 0.04 eV lower with no O–O or metal–metal bond. A wider search can still find lower ones. A sputtered or ALD film isn't made so, and its structure may differ.", "known_errors": "An initial-state shift can have the wrong sign beside a defect: in our first 450 or so defects, r²SCAN's hole added 0.4 to 1.0 eV at a hydroxyl, and took 0.3 to 1.0 eV from a metal with trapped electrons, 0.2 ± 0.1 from a hydride's metal and 0.1 ± 0.2 from an O beside a vacancy. Beside a charged defect that was alone, with no free carriers, the shifts would be roughly 0.2 eV higher for each positive charge and lower for each negative one, which can be 100% of them, and that isn't added. The few drawn atoms leave the zero of the shifts with a hole unsure by about 0.04 eV, or 8% of a shift of 0.5 eV. In five defects' cells, a cutoff of 600 eV or four k-points moved r²SCAN's shifts by at most 0.01 eV, or 2% of their mean size. Between gases, such shifts were within about 5% of those of PySCF with all electrons, though each metal had only two or three gases. No larger cell was tried, and no second code has repeated a film.", "lab_check": "Against hydroxyls' measured O 1s shifts in eight crystalline hydroxides and oxyhydroxides, r²SCAN's were 14% (0.16 eV) off on average, mostly too small, which passes our bar of 25%. LAK's and HSE06's were 12% off. In amorphous InGaZnO₄, ZnGa₂O₄ and ZnAl₂O₄, seven separations of O 1s from a metal's line, less the same in that metal's own oxide, were 92% (0.23 eV) off in r²SCAN, which misses that bar, though the sources themselves scatter by 0.1 to 0.3 eV. The shifts of metal–metal bonds in GaSe and InSe had the right sign and were 33% too small, but are too few for a test. No shift at a vacancy or a hydride was checked.", "series": "XPS shifts: oxygen vacancies in amorphous In–Ga–Zn oxide (In:Ga:Zn = 4:2:3)", "cell": {"name": "cell 5, site 96", "atoms_with_no_defect": "In32 Ga16 Zn24 O96", "side_Å": 12.91, "film's_density_g/cm³": 6.04}, "charge": "0", "metals_about_the_vacant_site_in_the_perfect_film": "In2Ga", "atoms_within_4_Å_of_the_defect_or_described_below,_by_their_numbers_in_this_cell,_xyz_in_Å": "the vacant site: 0.00 0.00 0.00; Ga 39: 1.33 0.18 0.54; In 19: -0.80 1.54 -0.60; In 16: -0.67 -2.17 0.40; O 96: 1.42 -1.67 0.87; O 162: 0.89 0.79 2.33; Zn 71: -1.05 0.38 2.42; O 76: -2.20 1.29 1.06; O 154: 2.32 -0.53 -1.43; O 106: 0.12 -2.46 -1.69; O 113: -2.38 0.54 -1.77; O 166: -0.78 -1.63 2.52; O 89: 0.76 2.32 -2.06; O 99: 2.86 1.41 0.42; O 97: -2.72 -1.79 0.33; O 161: 0.84 3.18 0.64; Zn 50: 2.14 -2.44 -1.05; O 121: -0.18 -0.01 -3.54; In 17: 1.76 0.66 -3.04; Ga 35: 2.15 2.76 -0.78; In 6: -3.69 0.05 -0.15; Ga 44: 1.20 2.61 2.44; Ga 45: -0.43 -1.80 -3.30", "about_this_form": ["In r²SCAN this form's highest filled level lies 0.3 to 0.7 eV under the conduction edge. "], "atoms": [{"line": "O 1s of atom 161", "is": "the most changed O within 4 Å", "neighbours_(and_how_many_O_each_metal_has)": "Ga at 1.92 Å (4 O), Zn at 1.94 Å (4 O), Ga at 1.98 Å (5 O), In at 2.63 Å (5 O)", "from_the_defect_Å": 3.35, "in_the_perfect_film": "Ga at 1.96 Å (4 O), Zn at 2.00 Å (4 O), Ga at 2.01 Å (5 O), In at 2.40 Å (6 O)", "moved_from_there_Å": 0.18, "initial-state_shift_in_r²SCAN_eV": -0.05, "of_which_the_change_from_the_perfect_film_eV": -0.37, "shift_with_the_hole_eV": {"r²SCAN": -0.12, "LAK": -0.13, "HSE06": -0.17}}, {"line": "In 3d of atom 19", "is": "a metal with a share of the trapped electrons", "neighbours": "O at 2.19, 2.20, 2.24, 2.28 and 2.63 Å; nearest metal Ga at 2.78 Å", "from_the_defect_Å": 1.84, "in_the_perfect_film": "O at 2.09, 2.13, 2.18, 2.21, 2.21 and 2.40 Å; nearest metal Ga at 3.20 Å", "moved_from_there_Å": 0.27, "s_electrons_gained_in_r²SCAN": 0.12, "initial-state_shift_in_r²SCAN_eV": 0.26, "of_which_the_change_from_the_perfect_film_eV": 0.24, "shift_with_the_hole_eV": {"r²SCAN": -0.32, "LAK": -0.32, "HSE06": -0.39}}, {"line": "Ga 2p of atom 39", "is": "a metal with a share of the trapped electrons", "neighbours": "O at 1.87, 1.94, 1.97 and 2.32 Å; nearest metal In at 2.78 Å", "from_the_defect_Å": 1.45, "in_the_perfect_film": "O at 1.83, 1.85, 1.88 and 1.89 Å; nearest metal Zn at 3.04 Å", "moved_from_there_Å": 0.47, "s_electrons_gained_in_r²SCAN": 0.07, "initial-state_shift_in_r²SCAN_eV": 0.22, "of_which_the_change_from_the_perfect_film_eV": 0.22, "shift_with_the_hole_eV": {"r²SCAN": -0.41, "LAK": -0.44, "HSE06": -0.45}}], "other_atoms_within_4_Å": {"columns": "the atom (and its neighbours), its distance from the defect in Å, its initial-state shift in r²SCAN, and the change in that from the perfect film, in eV", "rows": ["In 16 (5 O, was 6 O) 2.31 0.02 0.25", "O 96 (In2GaZn, was In2Ga2Zn) 2.35 -0.07 0.13", "O 162 (Ga2Zn) 2.62 -0.14 0.01", "Zn 71 (4 O) 2.67 -0.19 0.10", "O 76 (In2Zn2) 2.77 -0.06 -0.01", "O 154 (In2GaZn, was In2Zn) 2.78 -0.04 0.10", "O 106 (InGaZn2) 2.99 0.24 0.01", "O 113 (In3Zn) 3.01 -0.26 0.04", "O 166 (In2Zn2) 3.10 -0.19 0.15", "O 89 (In3Ga) 3.19 0.57 -0.24", "O 99 (In2Ga2) 3.22 0.34 -0.26", "O 97 (In2Ga) 3.27 -0.16 0.19", "Zn 50 (5 O) 3.41 -0.17 -0.09", "O 121 (InGaZn) 3.55 0.12 -0.03", "In 17 (5 O) 3.57 0.04 -0.08", "Ga 35 (5 O) 3.59 0.14 -0.17", "In 6 (6 O) 3.69 0.03 -0.03", "Ga 44 (4 O) 3.78 0.10 -0.10", "Ga 45 (4 O) 3.78 0.21 -0.01"]}, "initial-state_shifts_in_r²SCAN_of_the_cell's_95_O": {"mean_change_from_the_perfect_film_of_the_12_within_4_Å_eV": -0.02, "greatest_eV": {"here": 1.4, "at_the_same_sites_in_the_perfect_film": 1.41}, "number_over_+0.8_eV": {"here": 1, "at_the_same_sites_in_the_perfect_film": 3}}, "mean_seconds_for_one_hole_on_16_vCPUs,_with_the_last_two_starting_from_r²SCAN's_orbitals": {"the start in PBEsol": 268, "r²SCAN": 460, "LAK": 566, "HSE06": 2939}, "run_times": ["r²SCAN ground state, with core levels and field gradients, in VASP, 2 runs (167 to 168 atoms): 479 to 657 s each on 16 vCPUs (AMD EPYC, Intel Xeon).", "single points with a core hole in r²SCAN, then LAK, then HSE06, in VASP, 3 runs (167 atoms): 3,860 to 4,528 s each on 16 vCPUs (AMD EPYC).", "LAK ground state, with core levels and field gradients, in VASP (167 atoms): 672 s on 16 vCPUs (Intel Xeon).", "HSE06 ground state, with core levels and field gradients, in VASP (167 atoms): 2,871 s on 16 vCPUs (Intel Xeon)."]}